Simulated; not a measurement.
{"formula": "YBi3O4Cl4", "space_group": "Pmm2", "property": "band gap", "method": {"name": "HSE06, without phonons or spin–orbit coupling, but for the values that name the coupling", "program": "dft", "known_error": "In our tests on 56 compounds of Tl, Pb or Bi, HSE06 without spin–orbit coupling missed the measured gap by 0.5 eV on average, and was usually too wide."}, "notes": ["The change that spin–orbit coupling makes to the gap is from HSE06 made self-consistent with it.", "In our tests on 16 gaps under 4 eV, HSE06 with the coupling was 0.2 eV narrower than measured on average, and it can be 1 eV narrower in an ionic crystal.", "Coordinates of k are in the reciprocal axes of the conventional cell."], "caution": "The crystal's structure or ground state is in some doubt; see the notes after the results.", "structure": {"cell": {"a": 3.849, "b": 7.765, "c": 7.338}, "sites": [["Y", "1a", 0, 0, 0], ["Bi", "1b", 0, 0.5, -0.003], ["Bi", "2h", 0.5, 0.2464, 0.663], ["O", "1c", 0.5, 0, 0.8292], ["O", "1d", 0.5, 0.5, 0.8341], ["O", "2g", 0, 0.2525, 0.834], ["Cl", "1a", 0, 0, 0.4747], ["Cl", "1b", 0, 0.5, 0.4726], ["Cl", "2h", 0.5, 0.2244, 0.1757]], "relaxed_in": "r²SCAN+rVV10", "starting_structure": "a calculated one, made by putting other elements into a structure from the Materials Project or the Crystallography Open Database and relaxing it with the learned potential PET-OMat"}, "values": {"band_gap_eV": 3.82, "gap_type": "direct", "valence_top_at": "zone-boundary point k = (0, 0, 0.5)", "conduction_bottom_at": "zone-boundary point k = (0, 0, 0.5)", "least_direct_gap_eV": 3.82, "band_gap_with_spin_orbit_eV": 3.37, "least_direct_gap_with_spin_orbit_eV": 3.37}, "ground_state": {"method": "r²SCAN+rVV10", "program": "dft", "energy_above_hull_meV_per_atom": 1, "band_gap_eV": 3.22, "band_gap_with_spin_orbit_eV": 2.78, "magnetic_order": "none"}, "notes_on_the_results": {"notes": ["The remaining notes are on the crystal's structure and ground state.", "The crystal's strongest bonds, judged by their lengths, formed layers before its relaxation, and now form a three-dimensional network."]}, "run_times": {"this_property": ["HSE06 single point with band energies, 2 runs (12 atoms, 45 k-points): 12 s (bands at 5 k-points) and 21 s (bands at 3 k-points) on 16 vCPUs.", "HSE06+SOC single point with band energies (12 atoms, 45 k-points, bands at 3 k-points): 2.5 min on 16 vCPUs (AMD EPYC).", "Together these used 48 vCPU-minutes."]}}